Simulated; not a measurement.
{"formula": "C13H15NO", "space_group": "P-1", "property": "Bader charges", "method": {"name": "r²SCAN+rVV10, with Bader's analysis of the density", "program": "our DFT code", "known_error": "In our tests on over 100 crystals, our DFT code's and VASP's mean charges of an element differed by 0.01 e in the median, and by about 0.3 e at most, in perchlorates, where our DFT code's match a calculation with all the electrons."}, "notes": ["Sites are numbered by element in the order of the structure's list, and are given only where an element's atoms differ by 0.05 e or more.", "A Bader charge is not an oxidation state: in a salt it's usually smaller, and in an alloy it also counts how the atoms share the space.", "Our own script averages the atoms' charges, and gives any maximum of the density on a bond between two like atoms of a non-metal or metalloid to those atoms.", "The remaining notes are on the crystal's structure and ground state.", "In a crystal of molecules, the gap in r²SCAN+rVV10 was typically 35 to 45% narrower than by G₀W₀ in our tests."], "values": {"mean_charges_e": {"C": 0.13, "H": 0.06, "O": -1.25, "N": -1.36}, "charges_of_unlike_sites_e": {"C1": 0.0, "C2": -0.02, "C3": -0.03, "C4": 0.05, "C5": -0.03, "C6": -0.02, "C7": -0.05, "C8": 0.35, "C9": 1.48, "C10": 0.01, "C11": 0.05, "C12": -0.04, "C13": -0.01, "H1": 0.02, "H2": 0.06, "H3": 0.04, "H4": 0.03, "H5": 0.03, "H6": 0.02, "H7": 0.04, "H8": 0.0, "H9": 0.02, "H10": 0.01, "H11": 0.01, "H12": 0.05, "H13": 0.01, "H14": 0.52, "H15": 0.0}, "mean_basin_volumes_Å3": {"C": 9.0, "H": 6.3, "O": 18.7, "N": 14.6}}, "structure": {"cell": {"a": 7.894, "b": 8.657, "c": 8.614, "alpha": 69.19, "beta": 76.76, "gamma": 64.59}, "sites": [["C", "2i", 0.0052, 0.2965, 0.4213], ["C", "2i", -0.0018, 0.1927, 0.0421], ["C", "2i", 0.0201, 0.4201, 0.7789], ["C", "2i", 0.0878, 0.6934, 0.1222], ["C", "2i", 0.0908, 0.4134, 0.315], ["C", "2i", 0.1156, 0.1166, 0.5313], ["C", "2i", 0.1901, 0.6451, 0.5794], ["C", "2i", 0.2116, 0.3646, 0.7837], ["C", "2i", 0.2111, 0.1058, 0.0198], ["C", "2i", 0.2883, 0.5528, 0.1182], ["C", "2i", 0.2938, 0.4003, 0.2826], ["C", "2i", 0.2994, 0.4798, 0.681], ["C", "2i", 0.4498, 0.2224, 0.2715], ["H", "2i", 0.0223, 0.052, 0.6132], ["H", "2i", 0.0341, 0.723, 0.8767], ["H", "2i", 0.055, 0.9126, 0.8891], ["H", "2i", 0.0804, 0.7811, 0.1918], ["H", "2i", 0.2134, 0.0285, 0.4576], ["H", "2i", 0.2, 0.1277, 0.6085], ["H", "2i", 0.2597, 0.7331, 0.4975], ["H", "2i", 0.3114, 0.5, 0.0134], ["H", "2i", 0.3191, 0.4356, 0.3833], ["H", "2i", 0.3956, 0.606, 0.1027], ["H", "2i", 0.4251, 0.1747, 0.1804], ["H", "2i", 0.4497, 0.442, 0.6788], ["H", "2i", 0.4154, 0.7613, 0.7676], ["H", "2i", 0.4487, 0.1405, 0.8873], ["H", "2i", 0.4638, 0.1189, 0.3911], ["O", "2i", 0.2988, 0.9606, 0.1173], ["N", "2i", 0.3035, 0.196, 0.8931]], "relaxed_in": "r²SCAN+rVV10", "starting_structure": "a measured one from the Crystallography Open Database"}, "ground_state": {"method": "r²SCAN+rVV10", "program": "our DFT code", "energy_above_hull_meV_per_atom": 104, "magnetic_order": "none"}, "notes_on_the_results": {"notes": ["The remaining notes are on the crystal's structure and ground state.", "Its volume ends 8% smaller than in the measured structure from which it began. The calculation leaves out thermal and zero-point expansion."]}, "run_times": {"this_property": ["Our DFT code, r²SCAN+rVV10 single point with Bader charges (60 atoms, 100 k-points): 35 s on 16 vCPUs (Intel Xeon)."]}}